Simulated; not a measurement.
{"formula": "Ag2ZrSe2S", "space_group": "C2/m", "property": "electric field gradients and quadrupole couplings", "method": {"name": "r²SCAN", "program": "dft", "known_error": "In our tests on 74 crystals, 83 quadrupole couplings of various elements lay typically 10% from the measured ones, and within 25% four times in five, though small ones can be far off."}, "notes": ["The gradients are for atoms at rest. Vzz is the tensor's principal value of largest size. A coupling is the size of eQVzz/h, for the isotope's tabulated quadrupole moment Q (Stone, IAEA, INDC(NDS)-0833, 2021). A site's number counts its element's sites in the structure's order.", "The remaining notes are on the crystal's structure and ground state.", "r²SCAN puts Cu's and Ag's filled d levels too high, so such a compound's gap is typically 0.6 to 1.1 eV too narrow, and can close."], "caution": "Some of these results are doubtful; see the notes after them.", "values": {"sites": {"Ag1": {"Vzz_1e21_V_per_m2": 6.02, "asymmetry": 0.7}, "Ag2": {"Vzz_1e21_V_per_m2": -10.6, "asymmetry": 0.13}, "Zr": {"Vzz_1e21_V_per_m2": 4.54, "asymmetry": 0.66, "isotope": "91Zr", "quadrupole_coupling_size_MHz": 19.3, "highest_NQR_line_MHz": 5.41}, "Se1": {"Vzz_1e21_V_per_m2": 8.77, "asymmetry": 0.75}, "Se2": {"Vzz_1e21_V_per_m2": 14.4, "asymmetry": 0.87}, "S": {"Vzz_1e21_V_per_m2": 4.71, "asymmetry": 0.21, "Vzz_axis": "at 20° to its shortest bond (to Ag)", "isotope": "33S", "quadrupole_coupling_size_MHz": 7.91, "highest_NQR_line_MHz": 3.98}}}, "structure": {"cell": {"a": 19.785, "b": 3.919, "c": 7.277, "beta": 89.63}, "sites": [["Ag", "4i", 0.0234, 0, 0.1815], ["Ag", "4i", 0.3015, 0, 0.5088], ["Zr", "4i", 0.3517, 0, 0.9334], ["Se", "4i", 0.2394, 0, 0.1969], ["Se", "4i", 0.4224, 0, 0.6347], ["S", "4i", 0.1034, 0, 0.879]], "relaxed_in": "r²SCAN", "starting_structure": "a calculated one from the Open Quantum Materials Database"}, "ground_state": {"method": "r²SCAN", "program": "dft", "energy_above_hull_meV_per_atom": 61, "magnetic_order": "none"}, "notes_on_the_results": {"notes": ["By Löwdin's projections, S's p orbital along the axis of Vzz holds 1.56 electrons, and the two across it 1.60 each on average. These counts move charge from anions to cations, so they compare only between sites with like neighbours, and to about 0.03 electron. In our tests an imbalance of under 0.2 electron followed the gradient poorly.", "Where the asymmetry is near 1, Vzz's sign and axis say little."]}, "run_times": {"this_property": ["r²SCAN single point with electric field gradients (12 atoms, 144 k-points): 29 s on 4 vCPUs (AMD EPYC).", "r²SCAN single point (12 atoms, 144 k-points): 41 s on 4 vCPUs (AMD EPYC).", "Together these used 4.7 vCPU-minutes."]}}